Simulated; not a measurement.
{"material": "rutile TiO₂ with 2 Sc for Ti and 2 interstitial H in 8 formula units, in the lowest arrangement found, stress-free", "wanted": "its energy against competing phases", "series": ["rutile TiO₂ with 2 M for Ti and 2 interstitial H in 8 formula units, in the lowest arrangement found, stress-free: M changes", "rutile TiO₂ with 2 Sc for Ti in 8 formula units, made neutral, in the lowest arrangement found, stress-free: what makes it neutral changes", "rutile TiO₂ with n times 1 Sc for Ti and 1 interstitial H, in the lowest arrangement found, stress-free: the share changes"], "method": "Plane-wave PAW DFT in VASP 6.6.1 (a patched build, r10), at 0 K and without spin, in a neutral periodic cell, Ti₆Sc₂H₂O₁₆. It has a cutoff of 600 eV, mostly the GW potentials, a correction for Pulay stress, and 16 k-points, moved a quarter of a step off Γ. The learned potential PET-MAD relaxed all 264 distinct arrangements of the added and missing atoms. It then searched for distortions from 222 shaken starts, and PBEsol relaxed its lowest 6 minima and went on from the lowest. The arrangements had two searches, of which the second and longer favoured symmetric ones, and replaced the first only if PBEsol put it 3 meV per formula unit lower. As the cell repeats, its added Sc atoms form endless rows of sites under 4.7 Å apart. Each functional relaxed the atoms and the lattice itself, and went on downhill wherever a vibration at Γ was unstable, alone or with a strain, whose stiffness was taken from the learned potential. So only distortions with this cell's period were tried. Each other phase has its own search and relaxations, in a cell and on a k-mesh of its own. HSE06's energies are for the r²SCAN+rVV10 structures, as PBEsol's on a fine k-mesh plus the hybrid's change from it on a coarse one.", "definitions": "A formula unit is that of the undoped host, TiO₂, with its share of any added or missing atoms. Energies have no zero-point or thermal part, and no surfaces. A cell's framework is the bonds of the cations on Ti's sites, up to 1.3 times each one's mean length. The cell counts as its phase while it keeps most of the ideal framework's bonds, gains few others, and keeps roughly its shape, so it may be tilted, distorted, or rebuilt around a dopant. Coordinations are Hoppe's effective ones.", "known_errors": ["Against measurements, where the first method is judged by marks that were set beforehand.", "The enthalpy from undoped rutile to anatase, brookite and α-PbO₂-type TiO₂, in r²SCAN+rVV10, PBEsol, the LDA and HSE06: 3 changes are off by 169%, 287%, 240% and 305% of their mean size (mark 50%); the sign is right in 0, 0, 0 and 0 of 3 (mark 100%). That misses.", "Every method here puts undoped anatase, brookite and α-PbO₂-type TiO₂ below rutile, though all three are measured to lie above it.", "In four cases, finer k-meshes moved these energies by up to 1.5 meV per formula unit (6% of that difference), and HSE06's by up to 4 meV (1% of that one).", "A doped cell is one arrangement, and not an average over them. So the arrangement, and the cell's shape, can decide the sign of a change, and of a trend with the share.", "The learned potential slightly favours polar forms. Of the first 135 cells that were searched again from another seed, two ended lower, by 1 and 4 meV per formula unit. "], "the anatase phase's energy over the rutile one's, in meV per formula unit": {"r²SCAN+rVV10": 46.5, "PBEsol": -4.6, "LDA": 22.6, "HSE06": -29.0, "methods_agree_on_the_sign": "no"}, "changes": {"from": "rutile TiO₂, stress-free", "the anatase phase's energy over the rutile one's, in meV per formula unit": {"r²SCAN+rVV10": 50.8, "PBEsol": 58.2, "LDA": 57.2, "HSE06": 62.3, "methods_agree_on_the_sign": "yes"}}, "each_phase_in_r²SCAN+rVV10": {"rutile": {"space_group": "P1", "a_b_c_A": [4.571, 4.764, 3.022], "volume_per_formula_unit_A3": 32.9, "mean_bond_A_and_coordination": {"Sc": [2.084, 5.9], "Ti": [1.938, 5.3], "H": [0.984, 1.0]}, "framework's_bonds": {"ideal": 48, "lost": 0, "new": 0}, "largest_shift_from_an_ideal_site_A": 0.35, "HSE06_gap_eV": 4.15}, "anatase": {"space_group": "P-1", "a_b_c_A": [3.825, 3.825, 9.795], "volume_per_formula_unit_A3": 35.82, "mean_bond_A_and_coordination": {"Ti": [1.939, 5.6], "Sc": [2.077, 5.9], "H": [0.977, 1.0]}, "framework's_bonds": {"ideal": 48, "lost": 0, "new": 0}, "largest_shift_from_an_ideal_site_A": 0.51, "HSE06_gap_eV": 3.8}}, "run_times": ["a search with the learned potential PET-MAD, 2 runs (26 atoms): 209 to 279 s each on 16 vCPUs (AMD EPYC, Intel Xeon).", "a search with the learned potential PET-MAD, 2 runs (26 atoms): 224 to 230 s each on 32 vCPUs (AMD EPYC).", "PBEsol relaxation in VASP, 14 runs (26 atoms): 121 to 527 s each on 16 vCPUs (AMD EPYC, Intel Xeon).", "PBEsol forces on displaced atoms in VASP, 19 runs (26 atoms): 563 to 1,515 s each on 16 vCPUs (AMD EPYC, Intel Xeon).", "r²SCAN+rVV10 relaxation in VASP, 2 runs (26 atoms): 803 to 1,077 s each on 16 vCPUs (AMD EPYC).", "PBEsol permittivity and Born charges by perturbation theory in VASP, 3 runs (26 atoms): 1,064 to 1,259 s each on 16 vCPUs (AMD EPYC).", "r²SCAN+rVV10 forces on displaced atoms in VASP, 11 runs (26 atoms): 616 to 1,284 s each on 16 vCPUs (AMD EPYC, Intel Xeon).", "r²SCAN+rVV10 relaxation under constant forces in VASP, 2 runs (26 atoms): 1,023 to 1,043 s each on 16 vCPUs (Intel Xeon).", "r²SCAN+rVV10 levels on a fine mesh in VASP (26 atoms): 811 s on 16 vCPUs (AMD EPYC).", "PBEsol relaxation under constant forces in VASP, 2 runs (26 atoms): 241 to 277 s each on 16 vCPUs (AMD EPYC).", "PBEsol levels on a fine mesh in VASP, 3 runs (26 atoms): 249 to 337 s each on 16 vCPUs (AMD EPYC).", "LDA relaxation in VASP, 2 runs (26 atoms): 258 to 393 s each on 16 vCPUs (AMD EPYC).", "LDA forces on displaced atoms in VASP, 9 runs (26 atoms): 115 to 1,156 s each on 16 vCPUs (AMD EPYC, Intel Xeon).", "LDA permittivity and Born charges by perturbation theory in VASP (26 atoms): 1,058 s on 16 vCPUs (AMD EPYC).", "LDA relaxation under constant forces in VASP, 2 runs (26 atoms): 174 to 238 s each on 16 vCPUs (AMD EPYC, Intel Xeon).", "LDA levels on a fine mesh in VASP (26 atoms): 306 s on 16 vCPUs (AMD EPYC).", "HSE06 single point in VASP, 2 runs (26 atoms): 420 to 635 s each on 32 vCPUs (AMD EPYC, Intel Xeon).", "dielectric-dependent hybrid single point in VASP (26 atoms): 689 s on 32 vCPUs (AMD EPYC)."]}